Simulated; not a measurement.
{"formula": "ScZr5C6", "space_group": "C2/m", "property": "Bader charges", "method": {"name": "r²SCAN, with Bader's analysis of the density", "program": "our DFT code", "known_error": "In our tests on over 100 crystals, our DFT code's and VASP's mean charges of an element differed by 0.01 e in the median, and by about 0.3 e at most, in perchlorates, where our DFT code's match a calculation with all the electrons."}, "notes": ["A Bader charge is not an oxidation state: in a salt it's usually smaller, and in an alloy it also counts how the atoms share the space.", "Our own script averages the atoms' charges, and gives any maximum of the density on a bond between two like atoms of a non-metal or metalloid to those atoms.", "Electrons between the atoms, as in an electride, count as an atom's unless the density has a maximum there."], "values": {"mean_charges_e": {"Sc": 1.73, "Zr": 2.0, "C": -1.95}, "mean_basin_volumes_Å3": {"Sc": 9.3, "Zr": 11.5, "C": 14.9}}, "structure": {"cell": {"a": 5.763, "b": 9.979, "c": 5.761, "beta": 109.49}, "sites": [["Sc", "2a", 0, 0, 0], ["Zr", "2d", 0, 0.5, 0.5], ["Zr", "4g", 0, 0.3331, 0], ["Zr", "4h", 0, 0.1661, 0.5], ["C", "4i", 0.2521, 0, 0.7483], ["C", "8j", 0.2484, 0.3321, 0.7491]], "relaxed_in": "r²SCAN", "starting_structure": "a calculated one from the Alexandria database"}, "ground_state": {"method": "r²SCAN", "program": "our DFT code", "energy_above_hull_meV_per_atom": 28, "magnetic_order": "none"}, "run_times": {"this_property": ["Our DFT code, r²SCAN single point with Bader charges (12 atoms, 576 k-points): 12 s on 16 vCPUs (AMD EPYC)."]}}